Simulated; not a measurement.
{"formula": "VPtAl2", "space_group": "P4/mmm", "property": "electric field gradients and quadrupole couplings", "method": {"name": "r²SCAN", "program": "dft", "known_error": "These runs use the DFT code's usual PAW data, as the ground state did."}, "notes": ["The gradients are for atoms at rest. Vzz is the tensor's principal value of largest size. A coupling is the size of eQVzz/h, for the isotope's tabulated quadrupole moment Q (Stone, IAEA, INDC(NDS)-0833, 2021).", "Spin–orbit coupling is left out, which can move the gradients at and beside Pt. In our tests it moved some heavy elements' by next to nothing, and Bi's in Bi₂Se₃ by over half.", "We haven't compared a gradient at Pt with measurement, so the known error doesn't cover it.", "The gradients are those of the magnetic state, whose order, uneven filling of the orbitals or slight distortion can give a site a gradient or an asymmetry that the structure's symmetry forbids. Where it makes a site's atoms differ, the largest is given. An NQR line leaves out the hyperfine field of that order, which would split it.", "The remaining notes are on the crystal's structure and ground state.", "r²SCAN can give a metal moments that are too large, or that the real one lacks, and can choose the wrong order."], "caution": "Some of these results are doubtful; see the notes after them.", "values": {"sites": {"V": {"Vzz_1e21_V_per_m2": 1.21, "asymmetry": 0.0, "isotope": "51V", "quadrupole_coupling_size_MHz": 1.52, "highest_NQR_line_MHz": 0.326}, "Pt": {"Vzz_1e21_V_per_m2": 24.1, "asymmetry": 0.0, "Vzz_axis": "along c"}, "Al": {"Vzz_1e21_V_per_m2": 0.78, "asymmetry": 0.32, "isotope": "27Al", "quadrupole_coupling_size_MHz": 2.75, "highest_NQR_line_MHz": 0.808}}}, "structure": {"cell": {"a": 4.1, "c": 3.443}, "sites": [["V", "1a", 0, 0, 0], ["Pt", "1c", 0.5, 0.5, 0], ["Al", "2e", 0, 0.5, 0.5]], "relaxed_in": "r²SCAN", "starting_structure": "a calculated one from the Alexandria database"}, "ground_state": {"method": "r²SCAN", "program": "dft", "energy_above_hull_meV_per_atom": 88, "magnetic_order": "antiferromagnetic"}, "notes_on_the_results": {"notes": ["By Löwdin's projections in the DFT code, Pt's d orbitals hold 9.02 electrons, and dxy + dx²−y² − (dxz + dyz)/2 − dz² is −0.08, with z along the axis of Vzz. These counts move charge from anions to cations, so they compare only between sites with like neighbours, and to about 0.03 electron. A positive imbalance makes Vzz more positive, but uneven p orbitals, which aren't counted, often outweigh it.", "The gradient at Pt is what is left of large parts that cancel.", "At V and Al, a coarser mesh of k-points may change the gradient by up to a quarter, or by 0.04 × 10²¹ V/m² where it is small."]}, "run_times": {"this_property": ["r²SCAN single point with electric field gradients (8 atoms, 3,468 k-points, spin-polarised): 2.4 min on 4 vCPUs (Intel Xeon).", "r²SCAN single point with electric field gradients on a coarser k-mesh as a check (8 atoms, 1,536 k-points, spin-polarised): 77 s on 4 vCPUs (Intel Xeon).", "r²SCAN single point (8 atoms, 1,944 k-points, spin-polarised): 18 s on 16 vCPUs (AMD EPYC).", "Together these used 19 vCPU-minutes."]}}